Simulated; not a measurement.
{"formula": "CaSc2Pd4Zn", "space_group": "R-3m", "property": "plasma frequency and Fermi velocity", "method": {"name": "r²SCAN", "program": "The DFT code and BoltzTraP2 26.3.1", "known_error": "In our tests on 28 metals, its plasma frequencies missed the measured ones by 13% in the median and were mostly too high, most of all in the magnets Fe and FeSn, at 1.7 and 2.6 times the measured."}, "notes": ["BoltzTraP2 interpolated the bands from 1030 irreducible k-points. The sums over the Fermi surface are at 300 K, without spin–orbit coupling. The plasma frequency is Drude's, unscreened. All electrons are taken to have one mean free path λ, which isn't calculated. Correlations that make electrons heavier are left out."], "structure": {"cell": {"a": 4.588, "c": 23.626}, "sites": [["Ca", "3a", 0, 0, 0], ["Sc", "6c", 0, 0, 0.2401], ["Pd", "6c", 0, 0, 0.1269], ["Pd", "6c", 0, 0, 0.3902], ["Zn", "3b", 0, 0, 0.5]], "relaxed_in": "r²SCAN", "starting_structure": "a calculated one from the Alexandria database"}, "values": {"plasma_frequency_eV": 4.84, "rms_fermi_velocity_1e5_m_per_s": 5.64, "resistivity_times_mean_free_path_1e-16_ohm_m2": 12.4, "lowest_plasma_frequency_eV": 4.62, "highest_plasma_frequency_eV": 4.94, "resistivity_times_mean_free_path_along_best_axis_1e-16_ohm_m2": 11.8, "resistivity_times_mean_free_path_along_worst_axis_1e-16_ohm_m2": 13.7}, "ground_state": {"method": "r²SCAN", "program": "dft", "energy_above_hull_meV_per_atom": 90, "magnetic_order": "none"}, "notes_on_the_results": {"notes": ["The plasma frequency is 4.94 eV in the ab plane and 4.62 along c, with a root mean square of 4.84. On their own k-mesh, these sums have 0.51 states per eV and atom at the Fermi level.", "The resistivity times λ is 11.8 × 10⁻¹⁶ Ω m² in the ab plane and 13.7 along c, with a harmonic mean of 12.4."]}, "run_times": {"this_property": ["r²SCAN single point with band energies, 2 runs (8 atoms, 392 k-points): 18 s (bands at 58 k-points) and 26 s (bands at 144 k-points) on 4 vCPUs (Intel Xeon).", "r²SCAN single point with band energies, 5 runs (8 atoms, 392 k-points): from 11 s (bands at 396 k-points) to 17 s (bands at 1,030 k-points) on 16 vCPUs (AMD EPYC), summing to 67 s.", "BoltzTraP2, band interpolation and Boltzmann transport, 4 runs (8 atoms, 4 bands): from 6 s (396 irreducible k-points) to 9 s (1,030 irreducible k-points) on 4 vCPUs (Intel Xeon), summing to 30 s.", "Together these used 23 vCPU-minutes."]}}